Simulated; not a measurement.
{"formula": "La2Ni3RhSb4", "space_group": "P-4m2", "property": "relaxed structure and formation energy", "method": {"name": "r²SCAN", "program": "dft", "known_error": "On compounds other than oxides and halides in our tests, it missed measured formation enthalpies by 0.06 eV per atom and volumes by 1.6% on average. Its competing phases and elements may have used any of our builds. Put on one zero, their energies agreed within 0.13 meV per atom in nine of ten, but about one magnetic run in fifty ended in another state."}, "notes": ["A learned potential took the relaxation's first steps, and DFT finished it. No distortion of lower symmetry was looked for, except any that an order of spins or orbitals brings, so the crystal may be unstable against one.", "The values with spin–orbit coupling rest on a further run, with no atom moved. All the others leave it out.", "The hull is built from a list of measured and predicted phases of these elements, in the same method. Most of those were relaxed by a learned potential and then loosely by DFT, which in a few left the potential's cell as it was.", "In our tests the cohesive energies of 22 transition metals missed by 0.4 eV per atom on average, and a compound carries its elements' errors in proportion.", "The states at the Fermi level are averaged over about 0.1 eV.", "A label such as Ni1 counts that element's sites, in the structure's order.", "The formation energy is relative to double hcp La, ferromagnetic fcc Ni, fcc Rh and rhombohedral Sb.", "Our list of phases has no other structure of this formula, so none was compared."], "values": {"formation_energy_eV_per_atom": -0.778, "energy_above_hull_meV_per_atom": 14, "cohesive_energy_eV_per_atom": 4.52, "band_gap_eV": 0.0, "states_at_fermi_level_per_eV_per_atom": 0.5, "unenhanced_sommerfeld_coefficient_mJ_per_K2_per_mol_of_atoms": 1.18, "density_g_per_cm3": 8.39, "volume_Å3_per_atom": 20.66, "magnetic_order": "none", "formation_energy_with_spin_orbit_eV_per_atom": -0.775, "band_gap_with_spin_orbit_eV": 0.0, "states_at_fermi_level_with_spin_orbit_per_eV_per_atom": 0.5, "dimensions_of_bonding": 3, "is_polar": false, "nearest_neighbours_Å": {"Ni–Sb": 2.52, "Rh–Sb": 2.62, "La–Ni": 3.33}, "neighbours": {"La": "6 Ni (2 at 3.33 and 4 at 3.50 Å), 2 Rh at 3.33 Å and 8 Sb (4 at 3.40 and 4 at 3.44 Å) [1 more Sb at 3.75 Å]", "Ni1": "4 Sb at 2.62 Å, 4 Rh at 3.21 Å and 4 La at 3.33 Å", "Ni2": "5 Sb (1 at 2.52 and 4 at 2.56 Å) and 4 La at 3.50 Å", "Rh": "4 Sb at 2.62 Å, 4 Ni at 3.21 Å and 4 La at 3.33 Å", "Sb1 and Sb2": "4 Ni at 2.56 Å, 4 Sb at 3.21 Å and 4 La at 3.44 Å", "Sb3": "3 Ni (1 at 2.52 and 2 at 2.62 Å), 2 Rh at 2.62 Å and 4 La at 3.40 Å [1 more La at 3.75 Å]"}, "shortest_distances_of_other_pairs_Å": {"Ni–Ni": 3.98}, "lowest_mixture_of_other_formulas": [{"formula": "LaNi2Sb2", "space_group": "P4/nmm", "share_of_atoms": 0.5, "formation_energy_eV_per_atom": -0.742, "structure_is_by_analogy": true}, {"formula": "LaNiRhSb2", "space_group": "P4/nmm", "share_of_atoms": 0.5, "formation_energy_eV_per_atom": -0.843, "structure_is_from": "OQMD"}], "energy_above_that_mixture_meV_per_atom": 14}, "structure": {"cell": {"a": 4.537, "c": 10.034}, "sites": [["La", "2g", 0, 0.5, 0.2426], ["Ni", "1a", 0, 0, 0], ["Ni", "2g", 0, 0.5, 0.6175], ["Rh", "1b", 0.5, 0.5, 0], ["Sb", "1c", 0.5, 0.5, 0.5], ["Sb", "1d", 0, 0, 0.5], ["Sb", "2g", 0, 0.5, 0.869]], "relaxed_in": "r²SCAN", "before_relaxation": {"source": "a calculated one from the Alexandria database", "space_group": "P-4m2", "cell": {"a": 4.563, "c": 10.077}, "sites": [["La", "2g", 0, 0.5, 0.2438], ["Ni", "1a", 0, 0, 0], ["Ni", "2g", 0, 0.5, 0.6181], ["Rh", "1b", 0.5, 0.5, 0], ["Sb", "1c", 0.5, 0.5, 0.5], ["Sb", "1d", 0, 0, 0.5], ["Sb", "2g", 0, 0.5, 0.8688]]}}, "notes_on_the_results": {"notes": ["No lower state came from starting with parallel or opposed spins."]}, "run_times": {"relaxation_and_ground_state": ["The learned potential PET-OMat, first guess at the structure, which DFT may not use (10 atoms): 7 s on 4 vCPUs (AMD EPYC).", "r²SCAN single point, 9 runs (10 atoms): from 15 s (196 k-points, light settings) to 40 s (432 k-points) on 4 vCPUs (AMD EPYC), summing to 3.8 min.", "r²SCAN single point, 3 runs (20 atoms, spin-polarised, light settings): from 21 s (100 k-points) to 52 s (128 k-points) on 16 vCPUs (AMD EPYC), summing to 99 s.", "r²SCAN relaxation (10 atoms, 192 k-points, 5 steps): 13 s on 16 vCPUs (AMD EPYC).", "r²SCAN single point with band energies (10 atoms, 216 k-points, bands at 121 k-points): 18 s on 16 vCPUs (AMD EPYC).", "r²SCAN single point with density of states (10 atoms, 147 k-points, 1,176-point k-mesh for the density of states): 16 s on 16 vCPUs (AMD EPYC).", "r²SCAN+SOC single point with density of states (10 atoms, 147 k-points, 1,176-point k-mesh for the density of states): 52 s on 16 vCPUs (AMD EPYC).", "Together these used 68 vCPU-minutes."]}}